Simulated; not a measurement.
{"formula": "ThSbSe", "space_group": "P4/nmm", "property": "plasma frequency and Fermi velocity", "method": {"name": "r²SCAN+rVV10", "program": "The DFT code and BoltzTraP2 26.3.1", "known_error": "In our tests on 28 metals, its plasma frequencies missed the measured ones by 13% in the median and were mostly too high, most of all in the magnets Fe and FeSn, at 1.7 and 2.6 times the measured."}, "notes": ["BoltzTraP2 interpolated the bands from 5456 irreducible k-points. The sums over the Fermi surface are at 300 K, without spin–orbit coupling. The plasma frequency is Drude's, unscreened. All electrons are taken to have one mean free path λ, which isn't calculated. Correlations that make electrons heavier are left out."], "structure": {"origin_choice": 2, "cell": {"a": 4.266, "c": 8.758}, "sites": [["Th", "2c", 0.25, 0.25, 0.2865], ["Sb", "2a", 0.75, 0.25, 0], ["Se", "2c", 0.25, 0.25, 0.6321]], "relaxed_in": "r²SCAN+rVV10", "starting_structure": "a calculated one from the Materials Project"}, "values": {"plasma_frequency_eV": 4.53, "rms_fermi_velocity_1e5_m_per_s": 7.03, "resistivity_times_mean_free_path_1e-16_ohm_m2": 18.4, "lowest_plasma_frequency_eV": 1.33, "highest_plasma_frequency_eV": 5.47, "resistivity_times_mean_free_path_along_best_axis_1e-16_ohm_m2": 13.0, "resistivity_times_mean_free_path_along_worst_axis_1e-16_ohm_m2": 104}, "ground_state": {"method": "r²SCAN+rVV10", "program": "dft", "energy_above_hull_meV_per_atom": 26, "magnetic_order": "none"}, "notes_on_the_results": {"notes": ["The plasma frequency is 5.47 eV in the ab plane and 1.33 along c, with a root mean square of 4.53. On their own k-mesh, these sums have 0.42 states per eV and atom at the Fermi level.", "The resistivity times λ is 13.0 × 10⁻¹⁶ Ω m² in the ab plane and 104 along c, with a harmonic mean of 18.4."]}, "run_times": {"this_property": ["r²SCAN+rVV10 single point with band energies, 2 runs (6 atoms, 294 k-points): 11 s (bands at 60 k-points) and 15 s (bands at 126 k-points) on 4 vCPUs (AMD EPYC).", "r²SCAN+rVV10 single point with band energies, 10 runs (6 atoms, 294 k-points): from 10 s (bands at 320 k-points) to 41 s (bands at 2,728 k-points) on 16 vCPUs (AMD EPYC), summing to 3.5 min.", "BoltzTraP2, band interpolation and Boltzmann transport, 5 runs (6 atoms, 4 bands): from 5 s (312 irreducible k-points) to 32 s (2,040 irreducible k-points) on 4 vCPUs (AMD EPYC), summing to 59 s.", "BoltzTraP2, band interpolation and Boltzmann transport (6 atoms, 4 bands, 5,456 irreducible k-points): 3.0 min on 32 vCPUs (AMD EPYC).", "Together these used 2.6 vCPU-hours."]}}